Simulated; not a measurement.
{"formula": "Ti3Se2S4", "space_group": "P3m1", "property": "phonon-limited electrical resistivity", "method": {"name": "An attempt at harmonic phonons and their coupling to the electrons by linear response in r²SCAN, without spin–orbit coupling", "program": "dft", "known_error": "In our tests, several metals that have been made had an imaginary phonon in PBEsol, and of the 48 that didn't, three had one in r²SCAN."}, "notes": ["The second relaxation and the linear response have no dispersion forces."], "structure": {"cell": {"a": 3.452, "c": 17.617}, "sites": [["Ti", "1a", 0, 0, 0], ["Ti", "1a", 0, 0, 0.3212], ["Ti", "1a", 0, 0, 0.6595], ["Se", "1b", "1/3", "2/3", 0.412], ["Se", "1b", "1/3", "2/3", 0.7502], ["S", "1b", "1/3", "2/3", 0.079], ["S", "1c", "2/3", "1/3", 0.2451], ["S", "1c", "2/3", "1/3", 0.5831], ["S", "1c", "2/3", "1/3", 0.9211]], "relaxed_in": "r²SCAN+rVV10", "starting_structure": "a calculated one from the Materials Project"}, "values": {"resistivity_300K_microohm_cm": null}, "ground_state": {"method": "r²SCAN+rVV10", "program": "dft", "energy_above_hull_meV_per_atom": 2, "magnetic_order": "none"}, "notes_on_the_results": {"notes": ["No value is given. In r²SCAN it has an imaginary harmonic phonon, of 5.3i meV at q = (0.5, 0, 0) in the reciprocal axes of the cell that is given. The crystal may distort, or be held by its atoms' own motion, or the functional may be wrong. In that phonon, Ti has 90% of the atoms' mean square displacement and S 10%. That displacement is 100% in the plane of a and b. Of the mean square motion between Ti and its nearest neighbours (S and Se), 43% is along the bonds and the rest across them. For the linear response, the crystal was first relaxed again in r²SCAN, where its volume is 4.9% larger and its cell's proportions change by 3%."]}, "run_times": {"this_property": ["r²SCAN single point (9 atoms, 98 k-points): 9 s on 4 vCPUs (Intel Xeon).", "r²SCAN relaxation, 2 runs (9 atoms): 14 s (288 k-points, 6 steps) and 19 s (576 k-points, 4 steps) on 16 vCPUs (Intel Xeon).", "r²SCAN DFPT electron–phonon coupling with its ground state, Boltzmann resistivity and Eliashberg equations, stopped early after an imaginary phonon (9 atoms, 128 k-points, 16-point q-mesh): 8.6 min on 60 vCPUs (Intel Xeon).", "Together these used 8.7 vCPU-hours."]}}